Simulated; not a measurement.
{"formula": "MgFeAlO4", "space_group": "P4_122", "property": "Bader charges", "method": {"name": "r²SCAN+U (U = 2.5 eV on Fe), with Bader's analysis of the density", "program": "our DFT code", "known_error": "In our tests on over 100 crystals, our DFT code's and VASP's mean charges of an element differed by 0.01 e in the median, and by about 0.3 e at most, in perchlorates, where our DFT code's match a calculation with all the electrons."}, "notes": ["A Bader charge is not an oxidation state: in a salt it's usually smaller, and in an alloy it also counts how the atoms share the space.", "Our own script averages the atoms' charges, and gives any maximum of the density on a bond between two like atoms of a non-metal or metalloid to those atoms.", "The remaining notes are on the crystal's structure and ground state.", "In our tests on oxides, the gap in r²SCAN with a U missed measured ones by 0.5 eV on average, and was about as often too wide as too narrow.", "r²SCAN+U can choose the wrong magnetic order, or give one to a crystal that really has none."], "structure": {"cell": {"a": 5.823, "c": 8.172}, "sites": [["Mg", "4a", 0, 0.2509, 0], ["Fe", "4c", 0.2522, 0.2522, 0.375], ["Al", "4b", 0.5, 0.2506, 0], ["O", "8d", 0.0231, 0.266, 0.7481], ["O", "8d", 0.2654, 0.4846, 0.9834]], "relaxed_in": "r²SCAN+U (U = 2.5 eV on Fe)", "starting_structure": "a calculated one from the Open Quantum Materials Database"}, "values": {"mean_charges_e": {"Mg": 1.75, "Fe": 1.86, "Al": 2.59, "O": -1.55}, "mean_basin_volumes_Å3": {"Mg": 4.4, "Fe": 9.3, "Al": 3.2, "O": 13.1}}, "ground_state": {"method": "r²SCAN+U", "program": "our DFT code", "energy_above_hull_meV_per_atom": 16, "magnetic_order": "antiferromagnetic"}, "run_times": {"this_property": ["Our DFT code, r²SCAN+U single point with Bader charges (28 atoms, 150 k-points, spin-polarised): 56 s on 16 vCPUs (AMD EPYC)."]}}